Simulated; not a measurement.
{"formula": "CsPu2Cl11", "space_group": "Ibam", "property": "magnetic ordering temperature, exchange couplings and magnons", "method": {"name": "r²SCAN+U (U = 1 eV on Pu) fit to collinear orders' energies, with a classical Monte Carlo", "program": "The DFT code and UppASD 6.0.2", "known_error": "Our tests had too few crystals with such spins to give its error."}, "notes": ["The couplings are from the energies of collinear orders, with the relaxed crystal held. 13 runs were made, in cells of up to 56 atoms. The k-meshes have 4 to 8 points.", "The Curie–Weiss temperature is much rougher than an ordering temperature, and can have the wrong sign where couplings compete.", "With the same couplings, quantum spins S would have mean-field and Curie–Weiss temperatures (S + 1)/S times as large as these classical ones.", "With a U the couplings and magnons may still be too strong. Classical spins order too low, which can hide that in the temperature.", "The remaining notes are on the crystal's structure and ground state.", "r²SCAN+U can choose the wrong magnetic order, or give one to a crystal that really has none."], "caution": "The crystal's structure or ground state is in some doubt; see the notes after the results.", "structure": {"cell": {"a": 12.14, "b": 12.727, "c": 13.924}, "sites": [["Cs", "4a", 0, 0, 0.25], ["Pu", "8j", 0.1288, 0.3291, 0], ["Cl", "4d", 0.5, 0, 0], ["Cl", "8j", 0.243, 0.1682, 0], ["Cl", "16k", 0.007, 0.2512, 0.1257], ["Cl", "16k", 0.2448, 0.4105, 0.1286]], "relaxed_in": "r²SCAN+U (U = 1 eV on Pu)", "starting_structure": "a calculated one from the Alexandria database"}, "values": {"neel_temperature_K": null}, "ground_state": {"method": "r²SCAN+U", "program": "dft", "energy_above_hull_meV_per_atom": 115, "magnetic_order": "antiferromagnetic"}, "notes_on_the_results": {"notes": ["Because of the f moments of Pu, none of the figures below is given as a value.", "They are fitted to E = −Σ J e·e over pairs of unit vectors, so a positive J favours parallel spins. There are 7 couplings, out to 8.9 Å, which take in those of longer bonds. Of the couplings, 2 are too small to tell from none, and taken as none. The fit misses the energies by 0.01 meV per spin, where those energies span 6.4 meV per spin. The spins are Pu 3.0 μB, by the orders' net moments. Spin–orbit coupling is left out, and the functional describes the f moments of Pu badly, so what follows may be far from the truth.", "The chief couplings in meV, each with the first atom's number of such neighbours and how their spins lie: Pu–Pu −5.89 (1 at 5.36 Å, opposed), −0.18 (2 at 6.40 Å, opposed), −0.03 (2 at 7.01 Å, parallel), +0.07 (2 at 7.63 Å, parallel), −0.07 (2 at 8.21 Å, opposed).", "All of one atom's couplings add up to: Pu +6.49 meV. In such a sum each counts as positive where it favours this order. In the model, parallel spins lie 6.4 meV per spin above this order, with the structure held.", "In the model this order is stable against every small turn, so no spiral, canting or other order lies lower.", "In a classical Monte Carlo (UppASD) it orders at 3.2 K, against 25 K in mean field. The Curie–Weiss temperature is −24 K for these classical spins.", "Magnons, by UppASD's linear spin-wave theory without anisotropy: their band is 2.5 meV wide, and long waves travel at 0.96 km/s.", "The remaining notes are on the crystal's structure and ground state.", "The ground state's moments on plutonium are the spins alone, without the orbital moments that spin–orbit coupling brings. The real moments on plutonium, and their order, may be quite different, or they may vanish."]}, "run_times": {"this_property": ["r²SCAN+U single point, 3 runs (28 atoms, 2×2×2 k-mesh, spin-polarised): 3.3 to 3.6 min each on 4 vCPUs (Intel Xeon), summing to 10 min.", "r²SCAN+U single point, 10 runs (spin-polarised): from 59 s (28 atoms, 2×2×2 k-mesh) to 3.8 min (56 atoms, 4 k-points) on 16 vCPUs (Intel Xeon), summing to 24 min.", "UppASD, classical Heisenberg Monte Carlo temperature scan with the model's ground state and spin waves (4 spins and 18 couplings per cell, supercells of some thousands of spins): 15 s on 16 vCPUs (AMD EPYC).", "Together these used 7.2 vCPU-hours."]}}